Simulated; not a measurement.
{"formula": "KTeOF3", "space_group": "P2_1", "property": "electric field gradients and quadrupole couplings", "method": {"name": "r²SCAN", "program": "dft", "known_error": "In our tests on 74 crystals, 83 quadrupole couplings of various elements lay typically 10% from the measured ones, and within 25% four times in five, though small ones can be far off."}, "notes": ["The gradients are for atoms at rest. Vzz is the tensor's principal value of largest size. A coupling is the size of eQVzz/h, for the isotope's tabulated quadrupole moment Q (Stone, IAEA, INDC(NDS)-0833, 2021). A site's number counts its element's sites in the structure's order.", "Spin–orbit coupling is left out, which can move the gradients at and beside Te. In our tests it moved some heavy elements' by next to nothing, and Bi's in Bi₂Se₃ by over half.", "The remaining notes are on the crystal's structure and ground state.", "The gap of a halide in r²SCAN is typically 25 to 35% too narrow, by our tests."], "caution": "The crystal's structure or ground state is in some doubt; see the notes after the results.", "structure": {"cell": {"a": 6.239, "b": 4.731, "c": 7.937, "beta": 100.34}, "sites": [["K", "2a", 0.1469, 0, 0.3308], ["Te", "2a", 0.3478, -0.0466, 0.7997], ["O", "2a", 0.0852, 0.0188, 0.671], ["F", "2a", 0.249, 0.0327, 1.0221], ["F", "2a", 0.286, 0.5725, 0.8617], ["F", "2a", 0.5544, 0.243, 0.3959]], "relaxed_in": "r²SCAN", "starting_structure": "a calculated one from the Materials Project"}, "values": {"sites": {"K": {"Vzz_1e21_V_per_m2": 1.29, "asymmetry": 0.63, "Vzz_axis": "at 75° to its shortest bond (to F)", "isotope": "39K", "quadrupole_coupling_size_MHz": 1.89, "highest_NQR_line_MHz": 1.0}, "Te": {"Vzz_1e21_V_per_m2": -70.2, "asymmetry": 0.11}, "O": {"Vzz_1e21_V_per_m2": 11.3, "asymmetry": 0.3, "isotope": "17O", "quadrupole_coupling_size_MHz": 6.97, "highest_NQR_line_MHz": 2.06}, "F1": {"Vzz_1e21_V_per_m2": 11.6, "asymmetry": 0.05}, "F2": {"Vzz_1e21_V_per_m2": 16.0, "asymmetry": 0.16}, "F3": {"Vzz_1e21_V_per_m2": 10.2, "asymmetry": 0.18}}}, "ground_state": {"method": "r²SCAN", "program": "dft", "energy_above_hull_meV_per_atom": 84, "magnetic_order": "none"}, "notes_on_the_results": {"notes": ["The remaining notes are on the crystal's structure and ground state.", "The crystal's relaxation moved far from the starting structure.", "The crystal lies 84 meV per atom above another structure of this formula, a measured one (COD 1536507) in space group P4_2/n."]}, "run_times": {"this_property": ["r²SCAN single point with electric field gradients (12 atoms, 160 k-points): 22 s on 4 vCPUs (AMD EPYC)."]}}